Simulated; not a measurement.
{"formula": "Sr3In2Si4", "space_group": "C2/m", "property": "electric field gradients and quadrupole couplings", "method": {"name": "r²SCAN", "program": "dft", "known_error": "In our tests on 74 crystals, 83 quadrupole couplings of various elements lay typically 10% from the measured ones, and within 25% four times in five, though small ones can be far off."}, "notes": ["The gradients are for atoms at rest. Vzz is the tensor's principal value of largest size. A coupling is the size of eQVzz/h, for the isotope's tabulated quadrupole moment Q (Stone, IAEA, INDC(NDS)-0833, 2021). A site's number counts its element's sites in the structure's order.", "Spin–orbit coupling is left out, which can move the gradients at and beside In. In our tests it moved some heavy elements' by next to nothing, and Bi's in Bi₂Se₃ by over half."], "caution": "Some of these results are doubtful; see the notes after them.", "values": {"sites": {"Sr1": {"Vzz_1e21_V_per_m2": 0.76, "asymmetry": 0.76, "isotope": "87Sr", "quadrupole_coupling_size_MHz": 5.61, "highest_NQR_line_MHz": 0.89}, "Sr2": {"Vzz_1e21_V_per_m2": -2.85, "asymmetry": 0.39, "isotope": "87Sr", "quadrupole_coupling_size_MHz": 21.0, "highest_NQR_line_MHz": 3.46}, "In": {"Vzz_1e21_V_per_m2": 10.4, "asymmetry": 0.68, "Vzz_axis": "at 87° to its shortest bond (to Si)", "isotope": "115In", "quadrupole_coupling_size_MHz": 195, "highest_NQR_line_MHz": 31.2}, "Si1": {"Vzz_1e21_V_per_m2": 1.24, "asymmetry": 0.1}, "Si2": {"Vzz_1e21_V_per_m2": -3.83, "asymmetry": 0.53}}}, "structure": {"cell": {"a": 12.82, "b": 4.234, "c": 9.133, "beta": 110.84}, "sites": [["Sr", "2a", 0, 0, 0], ["Sr", "4i", 0.3966, 0, 0.3142], ["In", "4i", 0.3007, 0, 0.6657], ["Si", "4i", 0.0988, 0, 0.3932], ["Si", "4i", 0.2838, 0, 0.9574]], "relaxed_in": "r²SCAN", "starting_structure": "a guess, made by putting other elements into a known structure and scaling its cell"}, "ground_state": {"method": "r²SCAN", "program": "dft", "energy_above_hull_meV_per_atom": 110, "magnetic_order": "none"}, "notes_on_the_results": {"notes": ["By Löwdin's projections, In's p orbital along the axis of Vzz holds 0.59 electrons, and the two across it 0.70 each on average. These counts move charge from anions to cations, so they compare only between sites with like neighbours, and to about 0.03 electron. In our tests an imbalance of under 0.2 electron followed the gradient poorly.", "At Sr1, Sr2, Si1 and Si2, a coarser mesh of k-points may change the gradient by up to a quarter, or by 0.04 × 10²¹ V/m² where it is small."]}, "run_times": {"this_property": ["r²SCAN single point with electric field gradients, 2 runs (9 atoms): 12 s (945 k-points) and 17 s (1,920 k-points) on 16 vCPUs (AMD EPYC).", "r²SCAN single point (9 atoms, 400 k-points): 7 s on 16 vCPUs (AMD EPYC).", "Together these used 9.6 vCPU-minutes."]}}